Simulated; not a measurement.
{"formula": "Na2Li2PaSe4", "space_group": "C2/m", "property": "effective masses", "method": {"name": "r²SCAN without spin–orbit coupling or phonons, as the bare bands' conductivity masses, averaged over each edge's carriers at 300 K", "program": "The DFT code and BoltzTraP2 26.3.1"}, "notes": ["A carrier's mass is the harmonic mean over directions.", "The distance to the next band is the least at one k-point, among the states within 0.1 eV of the edge.", "A density-of-states mass is that of one band with both spins which would hold as many carriers.", "The moments are held in their order, which a real crystal may have lost at 300 K. Another order, even of nearly the same energy, can halve or double a heavy mass.", "Values are capped at 50 mₑ. A heavier mass is only rough, and the interpolation's noise can make it far too light.", "In reality an actinide's 5f bands are much changed by spin–orbit coupling and by correlation, which are left out, so the figures for any edge that is made of them are only a rough guide.", "Coordinates of k are in the reciprocal axes of the conventional cell.", "The remaining notes are on the crystal's structure and ground state.", "Few compounds of Pa have been made, so a missing competing phase is likelier than usual.", "A partly filled 5f shell has several states in r²SCAN, and a calculation can end in one that is up to 0.1 eV per atom above the lowest, with another gap and another ranking of the magnetic orders.", "r²SCAN puts the filled 5f levels of protactinium too high and the empty ones too low, so the real gap may be much wider than r²SCAN's.", "With spin–orbit coupling a gap in r²SCAN is usually too narrow, so it needn't be nearer the real one than the gap without.", "r²SCAN can choose the wrong magnetic order, or give one to a crystal that really has none."], "caution": "Some of these results are doubtful; see the notes after them.", "values": {"electron_mass_mₑ": 5.2, "electron_masses_by_direction_mₑ": {"along b": 3.1, "at 5° from c": 4.9, "at 5° from the normal to the bc plane": 20}, "electron_density_of_states_mass_mₑ": 4.8, "effective_density_of_conduction_states_at_300_K_per_cm3": 2.7e+20, "conduction_bottom_at": "near k = (0, 0.29, 0)", "distance_to_the_next_conduction_band_of_its_spin_eV": 0.04, "distance_to_the_conduction_bottom_of_the_other_spin_eV": 0.52, "hole_mass_mₑ": 20, "hole_masses_by_direction_mₑ": {"along b": 7.1, "along a": "over 50", "normal to the ab plane": "over 50"}, "hole_density_of_states_mass_mₑ": 12, "effective_density_of_valence_states_at_300_K_per_cm3": 9.8e+20, "valence_top_at": "zone-boundary point k = (0.5, 0.5, −0.5)", "distance_to_the_next_valence_band_of_its_spin_eV": 1.69, "distance_to_the_valence_top_of_the_other_spin_eV": 1.65}, "structure": {"cell": {"a": 15.439, "b": 4.185, "c": 7.779, "beta": 118.32}, "sites": [["Na", "4i", 0.1532, 0, 0.5416], ["Li", "4i", 0.32, 0, 0.0221], ["Pa", "2a", 0, 0, 0], ["Se", "4i", 0.2119, 0, 0.1926], ["Se", "4i", 0.4962, 0, 0.7433]], "relaxed_in": "r²SCAN", "starting_structure": "a calculated one from the Alexandria database"}, "ground_state": {"method": "r²SCAN", "program": "dft", "energy_above_hull_meV_per_atom": 58, "magnetic_order": "ferromagnetic", "kind_of_order_is_decided_in_this_method": false}, "notes_on_the_results": {"notes": ["Holes, whose edge lies at the zone-boundary point k = (0.5, 0.5, −0.5): 7.14 mₑ along b, 140 along a and 360 normal to the ab plane, with a harmonic mean of 20.0. Their density-of-states mass, that of one band with both spins which would hold as many carriers as all their valleys do, is 11.5 mₑ. At the edge's own wavevector, the next band of its spin lies 1.88 eV lower. Among the states within 0.1 eV of the edge, that vertical distance falls to about 1.69 eV. The other spin's edge lies about 1.65 eV lower.", "HSE06 puts the conduction bottom at Γ, so the electrons' masses may differ from these.", "The gap of these bands, 0.68 eV, is well under HSE06's, 2.11, so their edges may be other states than the real ones, or have other shapes.", "The remaining notes are on the crystal's structure and ground state.", "The ground state's moments on protactinium are the spins alone, without the orbital moments that spin–orbit coupling brings. The real moments on protactinium, and their order, may be quite different, or they may vanish.", "The magnetic order is undecided, since the lowest states are too close to rank with confidence."], "on_the_method": {"known_error": "We have no test on magnets or on bands as narrow as its electrons' and holes', whose masses depend strongly on the functional, and whose real carriers often hop as small polarons."}}, "run_times": {"this_property": ["r²SCAN single point with band energies, 5 runs (9 atoms, 480 k-points, spin-polarised): from 30 s (bands at 72 k-points) to 81 s (bands at 320 k-points) on 16 vCPUs (Intel Xeon), summing to 4.3 min.", "BoltzTraP2, band interpolation and Boltzmann transport (9 atoms, 4 bands, 325 irreducible k-points): 3 s on 4 vCPUs (Intel Xeon).", "Together these used 68 vCPU-minutes."]}}